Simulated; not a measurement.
{"material": "amorphous Be₀.₈In₀.₂O₁.₁ on GaN", "family": "amorphous insulators on GaN and silicon carbide", "design": {"channel": "GaN", "host": "Be", "guest": "In", "share": 0.2, "nitrogen": 0}, "what": "one periodic stack of amorphous Be₀.₈In₀.₂O₁.₁ and GaN(0001), with two interfaces", "formula": "Be56Ga120In14H18N120O86", "method": "Quenched from the melt with the learned potential PET-MAD, and partly relaxed in r²SCAN with the channel's inner planes held. The barriers use this stack's line-up, HSE06 edges for the channel, and dielectric-dependent PBE0 edges for the vibrating glass. The channel is two mirrored halves, whose backs are capped with hydrogen and face each other across a gap.", "check_against_measurements": {"summary": "Barriers for holes were compared with 18 photoemission values from three groups, mostly of simple oxides on GaN. A change of insulator within one group's values was 0.63 eV off, against 1.03 eV for predicting no change, but among the metal oxides alone it was hardly better than predicting no change. Barriers for electrons failed the same check (1.6 eV off, no better than no change), and oxynitrides, the interface's own dipole and the other properties are unchecked.", "properties": {"barrier for holes": {"bar": "missed, with an error in a change of 0.63 eV, where 0.5 was allowed and predicting no change gives 1.03", "least_change_taken_as_resolved": "0.65 eV"}}, "failed": {"barrier for electrons": "an error in a change of 1.63 eV, against a bar of 0.50 and 1.60 for predicting no change"}}, "known_limit": "Against 12 measured cases on GaN and SiC, ten of this method's conduction edges were within about 0.8 eV, as often high as low. MgO's was about 3 eV too low, and that of an oxide of Al and Ti 1.5 eV too high. So a change in the barrier for electrons between insulators was no better than predicting none.", "caveats": ["By our own rule, a cell is partly crystallised if its cations' strongest Bragg peak is over half a perfect crystal's. Glassy ones have 0.15 to 0.4 of it, and some lie between.", "The hybrid's gaps of these glasses can miss those of real films by about 2 eV either way. Silica's is 9.9 eV against a measured 8.9 (Afanas'ev and Stesmans, 2000), and MgO's barriers on GaN are 2.3 eV for holes and 0.1 for electrons, against a measured 1.2 and 2.8 (Supardan and colleagues, 2019)."], "quench_ps": 14.4, "partly_crystallised": false, "strongest_bragg_peak_of_the_cations": 0.122, "barriers_ev": {"electrons": 0.744, "holes": 1.584}, "r2scan_gap_at_one_k_point_ev": 2.344, "largest_force_left_ev_angstrom": 0.051, "structure_from_learned_potential": {"lattice_angstrom": [[9.567, 5.524, 0.0], [-9.567, 5.524, 0.0], [0.0, 0.0, 45.626]], "sites_fractional": [["Ga", 0.9985, 0.5025, 0.6141], ["Ga", 0.1692, 0.8299, 0.6158], ["Ga", 0.0019, 0.0072, 0.6184], ["Ga", 0.1654, 0.3378, 0.616], ["Ga", 0.3337, 0.6649, 0.6133], ["Ga", 0.3328, 0.1615, 0.615], ["Ga", 0.492, 0.4892, 0.6143], ["Ga", 0.6662, 0.8287, 0.614], ["Ga", 0.5065, 0.9984, 0.6102], ["Ga", 0.6677, 0.3281, 0.6129], ["Ga", 0.8211, 0.6532, 0.6179], ["Ga", 0.8364, 0.1692, 0.6154], ["N", 0.1671, 0.6651, 0.6002], ["N", 0.3341, 0.9967, 0.6007], ["N", 0.1682, 0.1696, 0.6021], ["N", 0.3321, 0.4976, 0.5998], ["N", 0.5011, 0.8285, 0.5989], ["N", 0.4988, 0.3274, 0.6008], ["N", 0.6614, 0.659, 0.6015], ["N", 0.8344, 0.9992, 0.6022], ["N", 0.6723, 0.1645, 0.5983], ["N", 0.8313, 0.4981, 0.6], ["N", 0.996, 0.8308, 0.6055], ["N", 0.9993, 0.3348, 0.6011], ["Ga", 0.1669, 0.6665, 0.5578], ["Ga", 0.3328, 0.9996, 0.5578], ["Ga", 0.1666, 0.1674, 0.5588], ["Ga", 0.333, 0.4994, 0.5577], ["Ga", 0.5002, 0.832, 0.557], ["Ga", 0.4997, 0.3325, 0.5579], ["Ga", 0.6662, 0.6652, 0.5584], ["Ga", 0.8339, 0.0004, 0.5587], ["Ga", 0.6684, 0.167, 0.5568], ["Ga", 0.8333, 0.5003, 0.5578], ["Ga", 0.9989, 0.833, 0.5599], ["Ga", 1.0, 0.3335, 0.5582], ["N", 0.0, 0.5, 0.544], ["N", 0.1667, 0.8333, 0.544], ["N", 0.0, 0.0, 0.544], ["N", 0.1667, 0.3333, 0.544], ["N", 0.3333, 0.6667, 0.544], ["N", 0.3333, 0.1667, 0.544], ["N", 0.5, 0.5, 0.544], ["N", 0.6667, 0.8333, 0.544], ["N", 0.5, 0.0, 0.544], ["N", 0.6667, 0.3333, 0.544], ["N", 0.8333, 0.6667, 0.544], ["N", 0.8333, 0.1667, 0.544], ["Ga", 0.0, 0.5, 0.5011], ["Ga", 0.1667, 0.8333, 0.5011], ["Ga", 0.0, 0.0, 0.5011], ["Ga", 0.1667, 0.3333, 0.5011], ["Ga", 0.3333, 0.6667, 0.5011], ["Ga", 0.3333, 0.1667, 0.5011], ["Ga", 0.5, 0.5, 0.5011], ["Ga", 0.6667, 0.8333, 0.5011], ["Ga", 0.5, 0.0, 0.5011], ["Ga", 0.6667, 0.3333, 0.5011], ["Ga", 0.8333, 0.6667, 0.5011], ["Ga", 0.8333, 0.1667, 0.5011], ["N", 0.1667, 0.6667, 0.4871], ["N", 0.3333, 1.0, 0.4871], ["N", 0.1667, 0.1667, 0.4871], ["N", 0.3333, 0.5, 0.4871], ["N", 0.5, 0.8333, 0.4871], ["N", 0.5, 0.3333, 0.4871], ["N", 0.6667, 0.6667, 0.4871], ["N", 0.8333, 1.0, 0.4871], ["N", 0.6667, 0.1667, 0.4871], ["N", 0.8333, 0.5, 0.4871], ["N", 0.0, 0.8333, 0.4871], ["N", 1.0, 0.3333, 0.4871], ["Ga", 0.1667, 0.6667, 0.4442], ["Ga", 0.3333, 1.0, 0.4442], ["Ga", 0.1667, 0.1667, 0.4442], ["Ga", 0.3333, 0.5, 0.4442], ["Ga", 0.5, 0.8333, 0.4442], ["Ga", 0.5, 0.3333, 0.4442], ["Ga", 0.6667, 0.6667, 0.4442], ["Ga", 0.8333, 1.0, 0.4442], ["Ga", 0.6667, 0.1667, 0.4442], ["Ga", 0.8333, 0.5, 0.4442], ["Ga", 0.0, 0.8333, 0.4442], ["Ga", 1.0, 0.3333, 0.4442], ["N", 0.0, 0.5, 0.4302], ["N", 0.1667, 0.8333, 0.4302], ["N", 0.0, 0.0, 0.4302], ["N", 0.1667, 0.3333, 0.4302], ["N", 0.3333, 0.6667, 0.4302], ["N", 0.3333, 0.1667, 0.4302], ["N", 0.5, 0.5, 0.4302], ["N", 0.6667, 0.8333, 0.4302], ["N", 0.5, 0.0, 0.4302], ["N", 0.6667, 0.3333, 0.4302], ["N", 0.8333, 0.6667, 0.4302], ["N", 0.8333, 0.1667, 0.4302], ["Ga", 0.0, 0.5, 0.3873], ["Ga", 0.1667, 0.8333, 0.3873], ["Ga", 0.0, 0.0, 0.3873], ["Ga", 0.1667, 0.3333, 0.3873], ["Ga", 0.3333, 0.6667, 0.3873], ["Ga", 0.3333, 0.1667, 0.3873], ["Ga", 0.5, 0.5, 0.3873], ["Ga", 0.6667, 0.8333, 0.3873], ["Ga", 0.5, 0.0, 0.3873], ["Ga", 0.6667, 0.3333, 0.3873], ["Ga", 0.8333, 0.6667, 0.3873], ["Ga", 0.8333, 0.1667, 0.3873], ["N", 0.1667, 0.6667, 0.3732], ["N", 0.3333, 1.0, 0.3732], ["N", 0.1667, 0.1667, 0.3732], ["N", 0.3333, 0.5, 0.3732], ["N", 0.5, 0.8333, 0.3732], ["N", 0.5, 0.3333, 0.3732], ["N", 0.6667, 0.6667, 0.3732], ["N", 0.8333, 1.0, 0.3732], ["N", 0.6667, 0.1667, 0.3732], ["N", 0.8333, 0.5, 0.3732], ["N", 0.0, 0.8333, 0.3732], ["N", 1.0, 0.3333, 0.3732], ["H", 0.3333, 1.0, 0.3509], ["H", 0.1667, 0.1667, 0.3509], ["H", 0.3333, 0.5, 0.3509], ["H", 0.5, 0.8333, 0.3509], ["H", 0.6667, 0.6667, 0.3509], ["H", 0.6667, 0.1667, 0.3509], ["H", 0.8333, 0.5, 0.3509], ["H", 0.0, 0.8333, 0.3509], ["H", 1.0, 0.3333, 0.3509], ["Ga", 0.9957, 0.4969, 0.0013], ["Ga", 0.1606, 0.8244, 0.0027], ["Ga", 0.0011, 0.999, 0.999], ["Ga", 0.1563, 0.3296, 0.9989], ["Ga", 0.3246, 0.6599, 0.9993], ["Ga", 0.3314, 0.1612, 0.0005], ["Ga", 0.4827, 0.4828, 0.9972], ["Ga", 0.6603, 0.8302, 0.0003], ["Ga", 0.4968, 0.9956, 0.0015], ["Ga", 0.6659, 0.3412, 0.9998], ["Ga", 0.833, 0.6667, 0.0005], ["Ga", 0.8264, 0.1671, 0.9988], ["N", 0.1623, 0.6606, 0.0155], ["N", 0.3287, 0.9939, 0.0144], ["N", 0.1654, 0.1672, 0.0131], ["N", 0.3267, 0.4945, 0.0136], ["N", 0.4928, 0.8261, 0.0144], ["N", 0.4956, 0.3292, 0.0142], ["N", 0.6565, 0.6574, 0.0113], ["N", 0.8316, 0.9996, 0.0125], ["N", 0.6612, 0.1685, 0.0133], ["N", 0.8335, 0.5022, 0.0155], ["N", 0.9974, 0.8329, 0.0152], ["N", 0.9927, 0.3291, 0.0146], ["Ga", 0.1665, 0.6655, 0.0576], ["Ga", 0.333, 0.9995, 0.0572], ["Ga", 0.1664, 0.1671, 0.0563], ["Ga", 0.3328, 0.4992, 0.0562], ["Ga", 0.4986, 0.8317, 0.057], ["Ga", 0.4999, 0.3335, 0.0567], ["Ga", 0.6646, 0.6645, 0.0557], ["Ga", 0.8338, 0.0006, 0.0561], ["Ga", 0.6667, 0.1677, 0.0565], ["Ga", 0.8338, 0.5005, 0.0574], ["Ga", 0.9995, 0.8335, 0.0573], ["Ga", 0.9994, 0.3328, 0.0569], ["N", 0.0, 0.5, 0.071], ["N", 0.1667, 0.8333, 0.071], ["N", 0.0, 0.0, 0.071], ["N", 0.1667, 0.3333, 0.071], ["N", 0.3333, 0.6667, 0.071], ["N", 0.3333, 0.1667, 0.071], ["N", 0.5, 0.5, 0.071], ["N", 0.6667, 0.8333, 0.071], ["N", 0.5, 0.0, 0.071], ["N", 0.6667, 0.3333, 0.071], ["N", 0.8333, 0.6667, 0.071], ["N", 0.8333, 0.1667, 0.071], ["Ga", 0.0, 0.5, 0.1138], ["Ga", 0.1667, 0.8333, 0.1138], ["Ga", 0.0, 0.0, 0.1138], ["Ga", 0.1667, 0.3333, 0.1138], ["Ga", 0.3333, 0.6667, 0.1138], ["Ga", 0.3333, 0.1667, 0.1138], ["Ga", 0.5, 0.5, 0.1138], ["Ga", 0.6667, 0.8333, 0.1138], ["Ga", 0.5, 0.0, 0.1138], ["Ga", 0.6667, 0.3333, 0.1138], ["Ga", 0.8333, 0.6667, 0.1138], ["Ga", 0.8333, 0.1667, 0.1138], ["N", 0.1667, 0.6667, 0.1279], ["N", 0.3333, 1.0, 0.1279], ["N", 0.1667, 0.1667, 0.1279], ["N", 0.3333, 0.5, 0.1279], ["N", 0.5, 0.8333, 0.1279], ["N", 0.5, 0.3333, 0.1279], ["N", 0.6667, 0.6667, 0.1279], ["N", 0.8333, 1.0, 0.1279], ["N", 0.6667, 0.1667, 0.1279], ["N", 0.8333, 0.5, 0.1279], ["N", 0.0, 0.8333, 0.1279], ["N", 1.0, 0.3333, 0.1279], ["Ga", 0.1667, 0.6667, 0.1708], ["Ga", 0.3333, 1.0, 0.1708], ["Ga", 0.1667, 0.1667, 0.1708], ["Ga", 0.3333, 0.5, 0.1708], ["Ga", 0.5, 0.8333, 0.1708], ["Ga", 0.5, 0.3333, 0.1708], ["Ga", 0.6667, 0.6667, 0.1708], ["Ga", 0.8333, 1.0, 0.1708], ["Ga", 0.6667, 0.1667, 0.1708], ["Ga", 0.8333, 0.5, 0.1708], ["Ga", 0.0, 0.8333, 0.1708], ["Ga", 1.0, 0.3333, 0.1708], ["N", 0.0, 0.5, 0.1848], ["N", 0.1667, 0.8333, 0.1848], ["N", 0.0, 0.0, 0.1848], ["N", 0.1667, 0.3333, 0.1848], ["N", 0.3333, 0.6667, 0.1848], ["N", 0.3333, 0.1667, 0.1848], ["N", 0.5, 0.5, 0.1848], ["N", 0.6667, 0.8333, 0.1848], ["N", 0.5, 0.0, 0.1848], ["N", 0.6667, 0.3333, 0.1848], ["N", 0.8333, 0.6667, 0.1848], ["N", 0.8333, 0.1667, 0.1848], ["Ga", 0.0, 0.5, 0.2277], ["Ga", 0.1667, 0.8333, 0.2277], ["Ga", 0.0, 0.0, 0.2277], ["Ga", 0.1667, 0.3333, 0.2277], ["Ga", 0.3333, 0.6667, 0.2277], ["Ga", 0.3333, 0.1667, 0.2277], ["Ga", 0.5, 0.5, 0.2277], ["Ga", 0.6667, 0.8333, 0.2277], ["Ga", 0.5, 0.0, 0.2277], ["Ga", 0.6667, 0.3333, 0.2277], ["Ga", 0.8333, 0.6667, 0.2277], ["Ga", 0.8333, 0.1667, 0.2277], ["N", 0.1667, 0.6667, 0.2417], ["N", 0.3333, 1.0, 0.2417], ["N", 0.1667, 0.1667, 0.2417], ["N", 0.3333, 0.5, 0.2417], ["N", 0.5, 0.8333, 0.2417], ["N", 0.5, 0.3333, 0.2417], ["N", 0.6667, 0.6667, 0.2417], ["N", 0.8333, 1.0, 0.2417], ["N", 0.6667, 0.1667, 0.2417], ["N", 0.8333, 0.5, 0.2417], ["N", 0.0, 0.8333, 0.2417], ["N", 1.0, 0.3333, 0.2417], ["H", 0.3333, 1.0, 0.2641], ["H", 0.1667, 0.1667, 0.2641], ["H", 0.3333, 0.5, 0.2641], ["H", 0.5, 0.8333, 0.2641], ["H", 0.6667, 0.6667, 0.2641], ["H", 0.6667, 0.1667, 0.2641], ["H", 0.8333, 0.5, 0.2641], ["H", 0.0, 0.8333, 0.2641], ["H", 1.0, 0.3333, 0.2641], ["Be", 0.9239, 0.114, 0.6775], ["O", 0.007, 0.2259, 0.7674], ["Be", 0.516, 0.8292, 0.6621], ["In", 0.4901, 0.4037, 0.7652], ["O", 0.6548, 0.8554, 0.9603], ["Be", 0.4525, 0.4094, 0.8745], ["In", 0.9595, 0.6853, 0.8928], ["O", 0.3158, 0.1313, 0.6559], ["Be", 0.2669, 0.9441, 0.8791], ["Be", 0.2762, 0.7266, 0.7698], ["O", 0.1411, 0.6216, 0.9112], ["Be", 0.6428, 0.3689, 0.9107], ["O", 0.3668, 0.0438, 0.7198], ["Be", 0.9809, 0.878, 0.8113], ["Be", 0.6563, 0.3143, 0.682], ["O", 0.9297, 0.5349, 0.8571], ["O", 0.2516, 0.2092, 0.6995], ["O", 0.016, 0.4364, 0.7343], ["Be", 0.9812, 0.3052, 0.9457], ["O", 0.3007, 0.3132, 0.8639], ["O", 0.3759, 0.5514, 0.6974], ["O", 0.6472, 0.2334, 0.9125], ["In", 0.1709, 0.4215, 0.7765], ["O", 0.6525, 0.2681, 0.6502], ["O", 0.2143, 0.1662, 0.9167], ["Be", 0.5758, 0.1746, 0.8375], ["Be", 0.7621, 0.1382, 0.8577], ["O", 0.2882, 0.6079, 0.749], ["In", 0.0175, 0.4032, 0.6828], ["Be", 0.3811, 0.2727, 0.6759], ["O", 0.4569, 0.705, 0.8269], ["O", 0.8061, 0.0319, 0.8669], ["O", 0.5168, 0.4953, 0.8446], ["O", 0.3513, 0.1498, 0.9603], ["Be", 0.2316, 0.0648, 0.7206], ["O", 0.0358, 0.9799, 0.9603], ["O", 0.9883, 0.4993, 0.9598], ["O", 0.3995, 0.4117, 0.9584], ["Be", 0.958, 0.2613, 0.7375], ["O", 0.6788, 0.8723, 0.7484], ["Be", 0.8058, 0.5917, 0.7911], ["In", 0.7947, 0.3805, 0.7416], ["O", 0.1593, 0.7399, 0.7472], ["O", 0.141, 0.9081, 0.8145], ["O", 0.9566, 0.9558, 0.7855], ["O", 0.2432, 0.0588, 0.8657], ["In", 0.3084, 0.087, 0.7994], ["Be", 0.804, 0.3877, 0.8469], ["Be", 0.2729, 0.4715, 0.9475], ["Be", 0.0027, 0.8174, 0.7083], ["O", 0.2036, 0.6377, 0.7998], ["Be", 0.7403, 0.5751, 0.9431], ["In", 0.822, 0.0341, 0.7764], ["Be", 0.3278, 0.2536, 0.9415], ["O", 0.1822, 0.6254, 0.6957], ["Be", 0.3444, 0.3759, 0.8311], ["In", 0.0852, 0.6824, 0.8277], ["Be", 0.3758, 0.5394, 0.7324], ["Be", 0.8157, 0.7353, 0.8422], ["Be", 0.2957, 0.5944, 0.8249], ["O", 0.4867, 0.0867, 0.811], ["Be", 0.0367, 0.9335, 0.7607], ["O", 0.8045, 0.5112, 0.9179], ["O", 0.07, 0.8767, 0.9175], ["O", 0.9912, 0.5388, 0.6539], ["O", 0.3913, 0.968, 0.8988], ["Be", 0.7646, 0.1976, 0.9243], ["O", 0.2069, 0.8177, 0.655], ["O", 0.3763, 0.6733, 0.6529], ["O", 0.6511, 0.3392, 0.8383], ["O", 0.7185, 0.7359, 0.7039], ["O", 0.6079, 0.0988, 0.8617], ["Be", 0.1499, 0.0793, 0.676], ["O", 0.7812, 0.6768, 0.8738], ["Be", 0.0951, 0.024, 0.9286], ["Be", 0.831, 0.9306, 0.8499], ["O", 0.8287, 0.2008, 0.959], ["Be", 0.5663, 0.0841, 0.8951], ["O", 0.9607, 0.9146, 0.8451], ["O", 0.1271, 0.3376, 0.9586], ["O", 0.6357, 0.6242, 0.9313], ["O", 0.5113, 0.3891, 0.9045], ["O", 0.6514, 0.505, 0.7952], ["O", 0.5357, 0.5826, 0.7414], ["O", 0.542, 0.9883, 0.6501], ["Be", 0.1152, 0.937, 0.8498], ["In", 0.3236, 0.9675, 0.9406], ["O", 0.6482, 0.8119, 0.6545], ["O", 0.7001, 0.4216, 0.9627], ["O", 0.4961, 0.9754, 0.9612], ["O", 0.8421, 0.1881, 0.6573], ["In", 0.6429, 0.9963, 0.7193], ["In", 0.5895, 0.5464, 0.6863], ["Be", 0.7056, 0.7853, 0.9385], ["Be", 0.3296, 0.5013, 0.6644], ["Be", 0.5971, 0.8267, 0.8181], ["O", 0.7766, 0.8607, 0.9104], ["Be", 0.5462, 0.6577, 0.8472], ["O", 0.1518, 0.7971, 0.9616], ["O", 0.5433, 0.6959, 0.8807], ["O", 0.2099, 0.5769, 0.8559], ["Be", 0.1874, 0.2821, 0.7168], ["O", 0.9298, 0.2972, 0.9132], ["O", 0.7864, 0.179, 0.7433], ["Be", 0.5871, 0.4274, 0.8246], ["O", 0.283, 0.3715, 0.7434], ["O", 0.1365, 0.8101, 0.8649], ["Be", 0.6728, 0.1453, 0.6627], ["O", 0.8026, 0.4194, 0.6958], ["O", 0.0213, 0.0681, 0.6576], ["In", 0.3423, 0.656, 0.8924], ["O", 0.5738, 0.2834, 0.7475], ["O", 0.386, 0.8969, 0.7701], ["Be", 0.3421, 0.6755, 0.6895], ["O", 0.8661, 0.2889, 0.8484], ["O", 0.9618, 0.8046, 0.7413], ["In", 0.028, 0.4286, 0.8788], ["O", 0.3413, 0.4998, 0.9165], ["O", 0.2742, 0.615, 0.9603], ["O", 0.8938, 0.7022, 0.815], ["Be", 0.8691, 0.5592, 0.6751], ["In", 0.3728, 0.9763, 0.6771], ["Be", 0.7501, 0.971, 0.8975], ["O", 0.865, 0.7017, 0.9602], ["O", 0.7102, 0.7962, 0.8331], ["O", 0.2687, 0.4445, 0.8149], ["O", 0.8011, 0.9963, 0.6942], ["Be", 0.8421, 0.4588, 0.947], ["O", 0.6053, 0.147, 0.6965], ["Be", 0.1407, 0.6199, 0.9462], ["O", 0.6382, 0.9646, 0.8016], ["Be", 0.1037, 0.6861, 0.6747], ["O", 0.7578, 0.5786, 0.6555], ["Be", 0.2481, 0.1823, 0.8827], ["Be", 0.0172, 0.8273, 0.9509], ["O", 0.4611, 0.8389, 0.6951], ["O", 0.3909, 0.2968, 0.8052], ["O", 0.0297, 0.241, 0.7063], ["Be", 0.6116, 0.9571, 0.9462], ["O", 0.1733, 0.3991, 0.6544], ["O", 0.9816, 0.6905, 0.6918], ["Be", 0.5057, 0.9787, 0.7935], ["Be", 0.1558, 0.6006, 0.7302], ["Be", 0.4795, 0.4932, 0.9261], ["O", 0.524, 0.3262, 0.6935], ["Be", 0.0006, 0.6951, 0.7508], ["Be", 0.5118, 0.1968, 0.7186], ["O", 0.6655, 0.0253, 0.9153], ["O", 0.886, 0.5628, 0.7667], ["Be", 0.6861, 0.7112, 0.8945], ["O", 0.1174, 0.9615, 0.6987], ["Be", 0.6566, 0.7354, 0.7349], ["Be", 0.2837, 0.9178, 0.7484], ["O", 0.2038, 0.0178, 0.7566], ["O", 0.4294, 0.4344, 0.6543], ["Be", 0.7405, 0.8512, 0.6824]]}, "structure_after_r2scan": {"lattice_angstrom": [[9.567, 5.524, 0.0], [-9.567, 5.524, 0.0], [0.0, 0.0, 45.626]], "sites_fractional": [["Ga", 0.0005, 0.5051, 0.6146], ["Ga", 0.1713, 0.8324, 0.6161], ["Ga", 0.0041, 0.0099, 0.6184], ["Ga", 0.1676, 0.3406, 0.6163], ["Ga", 0.3362, 0.6675, 0.6134], ["Ga", 0.3346, 0.1639, 0.6151], ["Ga", 0.4942, 0.4915, 0.6144], ["Ga", 0.6685, 0.8309, 0.6141], ["Ga", 0.5085, 0.0008, 0.6103], ["Ga", 0.6695, 0.3303, 0.6129], ["Ga", 0.8233, 0.6558, 0.6181], ["Ga", 0.8383, 0.1713, 0.6155], ["N", 0.1692, 0.6674, 0.6004], ["N", 0.3361, 0.999, 0.6008], ["N", 0.1703, 0.1721, 0.6021], ["N", 0.3343, 0.5, 0.5999], ["N", 0.5034, 0.8311, 0.5989], ["N", 0.5006, 0.3295, 0.6008], ["N", 0.6632, 0.6611, 0.6016], ["N", 0.8364, 0.0017, 0.6022], ["N", 0.6742, 0.1669, 0.5984], ["N", 0.8335, 0.5004, 0.6002], ["N", 0.9982, 0.8333, 0.6055], ["N", 0.0013, 0.3374, 0.6013], ["Ga", 0.167, 0.6667, 0.5579], ["Ga", 0.333, 0.9998, 0.5579], ["Ga", 0.1669, 0.1678, 0.5589], ["Ga", 0.3332, 0.4996, 0.5578], ["Ga", 0.5004, 0.8323, 0.557], ["Ga", 0.4999, 0.3328, 0.558], ["Ga", 0.6663, 0.6655, 0.5585], ["Ga", 0.8342, 0.0008, 0.5588], ["Ga", 0.6687, 0.1673, 0.5568], ["Ga", 0.8336, 0.5006, 0.558], ["Ga", 0.9991, 0.8333, 0.56], ["Ga", 0.0003, 0.334, 0.5584], ["N", 0.0, 0.5, 0.544], ["N", 0.1667, 0.8333, 0.544], ["N", 0.0, 0.0, 0.544], ["N", 0.1667, 0.3333, 0.544], ["N", 0.3333, 0.6667, 0.544], ["N", 0.3333, 0.1667, 0.544], ["N", 0.5, 0.5, 0.544], ["N", 0.6667, 0.8333, 0.544], ["N", 0.5, 0.0, 0.544], ["N", 0.6667, 0.3333, 0.544], ["N", 0.8333, 0.6667, 0.544], ["N", 0.8333, 0.1667, 0.544], ["Ga", 0.0, 0.5, 0.5011], ["Ga", 0.1667, 0.8333, 0.5011], ["Ga", 0.0, 0.0, 0.5011], ["Ga", 0.1667, 0.3333, 0.5011], ["Ga", 0.3333, 0.6667, 0.5011], ["Ga", 0.3333, 0.1667, 0.5011], ["Ga", 0.5, 0.5, 0.5011], ["Ga", 0.6667, 0.8333, 0.5011], ["Ga", 0.5, 0.0, 0.5011], ["Ga", 0.6667, 0.3333, 0.5011], ["Ga", 0.8333, 0.6667, 0.5011], ["Ga", 0.8333, 0.1667, 0.5011], ["N", 0.1667, 0.6667, 0.4871], ["N", 0.3333, 1.0, 0.4871], ["N", 0.1667, 0.1667, 0.4871], ["N", 0.3333, 0.5, 0.4871], ["N", 0.5, 0.8333, 0.4871], ["N", 0.5, 0.3333, 0.4871], ["N", 0.6667, 0.6667, 0.4871], ["N", 0.8333, 1.0, 0.4871], ["N", 0.6667, 0.1667, 0.4871], ["N", 0.8333, 0.5, 0.4871], ["N", 0.0, 0.8333, 0.4871], ["N", 1.0, 0.3333, 0.4871], ["Ga", 0.1667, 0.6667, 0.4442], ["Ga", 0.3333, 1.0, 0.4442], ["Ga", 0.1667, 0.1667, 0.4442], ["Ga", 0.3333, 0.5, 0.4442], ["Ga", 0.5, 0.8333, 0.4442], ["Ga", 0.5, 0.3333, 0.4442], ["Ga", 0.6667, 0.6667, 0.4442], ["Ga", 0.8333, 1.0, 0.4442], ["Ga", 0.6667, 0.1667, 0.4442], ["Ga", 0.8333, 0.5, 0.4442], ["Ga", 0.0, 0.8333, 0.4442], ["Ga", 1.0, 0.3333, 0.4442], ["N", 0.0, 0.5, 0.4302], ["N", 0.1667, 0.8333, 0.4302], ["N", 0.0, 0.0, 0.4302], ["N", 0.1667, 0.3333, 0.4302], ["N", 0.3333, 0.6667, 0.4302], ["N", 0.3333, 0.1667, 0.4302], ["N", 0.5, 0.5, 0.4302], ["N", 0.6667, 0.8333, 0.4302], ["N", 0.5, 0.0, 0.4302], ["N", 0.6667, 0.3333, 0.4302], ["N", 0.8333, 0.6667, 0.4302], ["N", 0.8333, 0.1667, 0.4302], ["Ga", 0.0, 0.5, 0.3873], ["Ga", 0.1667, 0.8333, 0.3873], ["Ga", 0.0, 0.0, 0.3873], ["Ga", 0.1667, 0.3333, 0.3873], ["Ga", 0.3333, 0.6667, 0.3873], ["Ga", 0.3333, 0.1667, 0.3873], ["Ga", 0.5, 0.5, 0.3873], ["Ga", 0.6667, 0.8333, 0.3873], ["Ga", 0.5, 0.0, 0.3873], ["Ga", 0.6667, 0.3333, 0.3873], ["Ga", 0.8333, 0.6667, 0.3873], ["Ga", 0.8333, 0.1667, 0.3873], ["N", 0.1667, 0.6667, 0.3732], ["N", 0.3333, 1.0, 0.3732], ["N", 0.1667, 0.1667, 0.3732], ["N", 0.3333, 0.5, 0.3732], ["N", 0.5, 0.8333, 0.3732], ["N", 0.5, 0.3333, 0.3732], ["N", 0.6667, 0.6667, 0.3732], ["N", 0.8333, 1.0, 0.3732], ["N", 0.6667, 0.1667, 0.3732], ["N", 0.8333, 0.5, 0.3732], ["N", 0.0, 0.8333, 0.3732], ["N", 1.0, 0.3333, 0.3732], ["H", 0.3333, 1.0, 0.3509], ["H", 0.1667, 0.1667, 0.3509], ["H", 0.3333, 0.5, 0.3509], ["H", 0.5, 0.8333, 0.3509], ["H", 0.6667, 0.6667, 0.3509], ["H", 0.6667, 0.1667, 0.3509], ["H", 0.8333, 0.5, 0.3509], ["H", 0.0, 0.8333, 0.3509], ["H", 1.0, 0.3333, 0.3509], ["Ga", 0.9982, 0.5012, 0.0014], ["Ga", 0.1633, 0.8291, 0.0031], ["Ga", 0.0029, 0.0026, 0.999], ["Ga", 0.1586, 0.3326, 0.9991], ["Ga", 0.3264, 0.6626, 0.9995], ["Ga", 0.3335, 0.1642, 0.0007], ["Ga", 0.4853, 0.4862, 0.9974], ["Ga", 0.6623, 0.8335, 0.0002], ["Ga", 0.499, 0.9987, 0.0013], ["Ga", 0.6685, 0.345, 0.9995], ["Ga", 0.8358, 0.6707, 0.0004], ["Ga", 0.8292, 0.1702, 0.9989], ["N", 0.1648, 0.6643, 0.0156], ["N", 0.3319, 0.9979, 0.0147], ["N", 0.1677, 0.1703, 0.0133], ["N", 0.3285, 0.497, 0.0136], ["N", 0.4947, 0.8291, 0.0144], ["N", 0.4982, 0.3325, 0.0141], ["N", 0.6586, 0.6605, 0.0112], ["N", 0.8334, 0.0025, 0.0127], ["N", 0.6638, 0.1718, 0.0131], ["N", 0.8357, 0.5057, 0.0155], ["N", 0.9993, 0.8367, 0.0154], ["N", 0.9953, 0.3328, 0.0145], ["Ga", 0.1666, 0.6659, 0.0576], ["Ga", 0.3335, 0.0001, 0.0573], ["Ga", 0.1666, 0.1675, 0.0563], ["Ga", 0.3329, 0.4995, 0.0563], ["Ga", 0.4987, 0.8321, 0.0569], ["Ga", 0.5002, 0.3339, 0.0567], ["Ga", 0.6648, 0.665, 0.0557], ["Ga", 0.8341, 0.001, 0.0561], ["Ga", 0.667, 0.1682, 0.0563], ["Ga", 0.834, 0.5009, 0.0574], ["Ga", 0.9996, 0.8339, 0.0574], ["Ga", 0.9996, 0.3332, 0.0569], ["N", 0.0, 0.5, 0.071], ["N", 0.1667, 0.8333, 0.071], ["N", 0.0, 0.0, 0.071], ["N", 0.1667, 0.3333, 0.071], ["N", 0.3333, 0.6667, 0.071], ["N", 0.3333, 0.1667, 0.071], ["N", 0.5, 0.5, 0.071], ["N", 0.6667, 0.8333, 0.071], ["N", 0.5, 0.0, 0.071], ["N", 0.6667, 0.3333, 0.071], ["N", 0.8333, 0.6667, 0.071], ["N", 0.8333, 0.1667, 0.071], ["Ga", 0.0, 0.5, 0.1138], ["Ga", 0.1667, 0.8333, 0.1138], ["Ga", 0.0, 0.0, 0.1138], ["Ga", 0.1667, 0.3333, 0.1138], ["Ga", 0.3333, 0.6667, 0.1138], ["Ga", 0.3333, 0.1667, 0.1138], ["Ga", 0.5, 0.5, 0.1138], ["Ga", 0.6667, 0.8333, 0.1138], ["Ga", 0.5, 0.0, 0.1138], ["Ga", 0.6667, 0.3333, 0.1138], ["Ga", 0.8333, 0.6667, 0.1138], ["Ga", 0.8333, 0.1667, 0.1138], ["N", 0.1667, 0.6667, 0.1279], ["N", 0.3333, 1.0, 0.1279], ["N", 0.1667, 0.1667, 0.1279], ["N", 0.3333, 0.5, 0.1279], ["N", 0.5, 0.8333, 0.1279], ["N", 0.5, 0.3333, 0.1279], ["N", 0.6667, 0.6667, 0.1279], ["N", 0.8333, 1.0, 0.1279], ["N", 0.6667, 0.1667, 0.1279], ["N", 0.8333, 0.5, 0.1279], ["N", 0.0, 0.8333, 0.1279], ["N", 1.0, 0.3333, 0.1279], ["Ga", 0.1667, 0.6667, 0.1708], ["Ga", 0.3333, 1.0, 0.1708], ["Ga", 0.1667, 0.1667, 0.1708], ["Ga", 0.3333, 0.5, 0.1708], ["Ga", 0.5, 0.8333, 0.1708], ["Ga", 0.5, 0.3333, 0.1708], ["Ga", 0.6667, 0.6667, 0.1708], ["Ga", 0.8333, 1.0, 0.1708], ["Ga", 0.6667, 0.1667, 0.1708], ["Ga", 0.8333, 0.5, 0.1708], ["Ga", 0.0, 0.8333, 0.1708], ["Ga", 1.0, 0.3333, 0.1708], ["N", 0.0, 0.5, 0.1848], ["N", 0.1667, 0.8333, 0.1848], ["N", 0.0, 0.0, 0.1848], ["N", 0.1667, 0.3333, 0.1848], ["N", 0.3333, 0.6667, 0.1848], ["N", 0.3333, 0.1667, 0.1848], ["N", 0.5, 0.5, 0.1848], ["N", 0.6667, 0.8333, 0.1848], ["N", 0.5, 0.0, 0.1848], ["N", 0.6667, 0.3333, 0.1848], ["N", 0.8333, 0.6667, 0.1848], ["N", 0.8333, 0.1667, 0.1848], ["Ga", 0.0, 0.5, 0.2277], ["Ga", 0.1667, 0.8333, 0.2277], ["Ga", 0.0, 0.0, 0.2277], ["Ga", 0.1667, 0.3333, 0.2277], ["Ga", 0.3333, 0.6667, 0.2277], ["Ga", 0.3333, 0.1667, 0.2277], ["Ga", 0.5, 0.5, 0.2277], ["Ga", 0.6667, 0.8333, 0.2277], ["Ga", 0.5, 0.0, 0.2277], ["Ga", 0.6667, 0.3333, 0.2277], ["Ga", 0.8333, 0.6667, 0.2277], ["Ga", 0.8333, 0.1667, 0.2277], ["N", 0.1667, 0.6667, 0.2417], ["N", 0.3333, 1.0, 0.2417], ["N", 0.1667, 0.1667, 0.2417], ["N", 0.3333, 0.5, 0.2417], ["N", 0.5, 0.8333, 0.2417], ["N", 0.5, 0.3333, 0.2417], ["N", 0.6667, 0.6667, 0.2417], ["N", 0.8333, 1.0, 0.2417], ["N", 0.6667, 0.1667, 0.2417], ["N", 0.8333, 0.5, 0.2417], ["N", 0.0, 0.8333, 0.2417], ["N", 1.0, 0.3333, 0.2417], ["H", 0.3333, 1.0, 0.2641], ["H", 0.1667, 0.1667, 0.2641], ["H", 0.3333, 0.5, 0.2641], ["H", 0.5, 0.8333, 0.2641], ["H", 0.6667, 0.6667, 0.2641], ["H", 0.6667, 0.1667, 0.2641], ["H", 0.8333, 0.5, 0.2641], ["H", 0.0, 0.8333, 0.2641], ["H", 1.0, 0.3333, 0.2641], ["Be", 0.9261, 0.119, 0.6772], ["O", 0.0126, 0.2358, 0.7679], ["Be", 0.5217, 0.8358, 0.6621], ["In", 0.4971, 0.4114, 0.7658], ["O", 0.6578, 0.8607, 0.9603], ["Be", 0.4616, 0.4196, 0.8742], ["In", 0.9675, 0.6948, 0.893], ["O", 0.3198, 0.1359, 0.656], ["Be", 0.2778, 0.9555, 0.8789], ["Be", 0.2852, 0.7361, 0.77], ["O", 0.1464, 0.6239, 0.9112], ["Be", 0.6502, 0.3772, 0.9108], ["O", 0.3707, 0.0493, 0.7195], ["Be", 0.9899, 0.8868, 0.8114], ["Be", 0.6611, 0.3209, 0.6823], ["O", 0.9392, 0.5448, 0.8577], ["O", 0.2558, 0.2152, 0.6996], ["O", 0.0233, 0.4452, 0.734], ["Be", 0.986, 0.2954, 0.9448], ["O", 0.3096, 0.324, 0.8638], ["O", 0.3828, 0.5585, 0.6975], ["O", 0.6552, 0.2419, 0.9129], ["In", 0.1798, 0.4293, 0.7766], ["O", 0.6583, 0.2745, 0.6504], ["O", 0.2193, 0.1748, 0.9166], ["Be", 0.5835, 0.1845, 0.8379], ["Be", 0.7705, 0.1471, 0.8581], ["O", 0.2964, 0.6168, 0.7491], ["In", 0.0254, 0.411, 0.6834], ["Be", 0.3845, 0.2771, 0.6759], ["O", 0.467, 0.7167, 0.827], ["O", 0.8158, 0.0418, 0.8674], ["O", 0.5271, 0.5062, 0.8444], ["O", 0.3541, 0.1559, 0.9605], ["Be", 0.2356, 0.07, 0.7207], ["O", 0.0358, 0.989, 0.9601], ["O", 0.9929, 0.5103, 0.9602], ["O", 0.4039, 0.4181, 0.9583], ["Be", 0.9649, 0.2704, 0.7377], ["O", 0.6872, 0.8797, 0.7489], ["Be", 0.8155, 0.6006, 0.7913], ["In", 0.8002, 0.3873, 0.7421], ["O", 0.1677, 0.749, 0.7471], ["O", 0.1495, 0.9169, 0.8147], ["O", 0.9652, 0.965, 0.7857], ["O", 0.2536, 0.0701, 0.8657], ["In", 0.3151, 0.095, 0.799], ["Be", 0.8138, 0.3978, 0.8477], ["Be", 0.2808, 0.4753, 0.9476], ["Be", 0.0055, 0.8224, 0.7088], ["O", 0.2139, 0.6497, 0.8], ["Be", 0.7463, 0.5837, 0.943], ["In", 0.8304, 0.0428, 0.7766], ["Be", 0.3291, 0.2591, 0.9421], ["O", 0.1902, 0.6337, 0.6957], ["Be", 0.3511, 0.3839, 0.8306], ["In", 0.0958, 0.6925, 0.8284], ["Be", 0.3827, 0.5466, 0.7326], ["Be", 0.8248, 0.7458, 0.8423], ["Be", 0.3051, 0.6063, 0.8249], ["O", 0.4938, 0.097, 0.8115], ["Be", 0.0428, 0.9409, 0.7607], ["O", 0.8119, 0.5209, 0.918], ["O", 0.0753, 0.8854, 0.9177], ["O", 0.9957, 0.5437, 0.6544], ["O", 0.3989, 0.9753, 0.899], ["Be", 0.7711, 0.2041, 0.9244], ["O", 0.2108, 0.824, 0.6553], ["O", 0.3824, 0.6793, 0.6529], ["O", 0.6607, 0.3497, 0.8392], ["O", 0.7241, 0.742, 0.7041], ["O", 0.616, 0.1078, 0.8619], ["Be", 0.1508, 0.0846, 0.6766], ["O", 0.7904, 0.6879, 0.8738], ["Be", 0.0982, 0.0326, 0.9285], ["Be", 0.8418, 0.942, 0.85], ["O", 0.8352, 0.2025, 0.959], ["Be", 0.5735, 0.0915, 0.8954], ["O", 0.9708, 0.9255, 0.8452], ["O", 0.1325, 0.3404, 0.9584], ["O", 0.6409, 0.6314, 0.9316], ["O", 0.5205, 0.3989, 0.904], ["O", 0.6606, 0.5126, 0.7955], ["O", 0.5427, 0.5894, 0.7417], ["O", 0.5468, 0.9937, 0.6501], ["Be", 0.1247, 0.9476, 0.8499], ["In", 0.3259, 0.9735, 0.9405], ["O", 0.6534, 0.8177, 0.6546], ["O", 0.7054, 0.4293, 0.9626], ["O", 0.4988, 0.9802, 0.961], ["O", 0.8453, 0.192, 0.6574], ["In", 0.6494, 0.0032, 0.7198], ["In", 0.5943, 0.5515, 0.6868], ["Be", 0.7123, 0.7924, 0.9389], ["Be", 0.3355, 0.5074, 0.6645], ["Be", 0.6072, 0.839, 0.8182], ["O", 0.7839, 0.8687, 0.9109], ["Be", 0.5555, 0.6683, 0.847], ["O", 0.1551, 0.8123, 0.9625], ["O", 0.552, 0.7048, 0.8806], ["O", 0.2192, 0.5884, 0.8559], ["Be", 0.1927, 0.2888, 0.7171], ["O", 0.9367, 0.3002, 0.913], ["O", 0.7939, 0.1877, 0.7431], ["Be", 0.6044, 0.4438, 0.8257], ["O", 0.2895, 0.3796, 0.7433], ["O", 0.1456, 0.8209, 0.8654], ["Be", 0.6777, 0.1511, 0.6629], ["O", 0.8048, 0.4272, 0.6964], ["O", 0.0245, 0.0739, 0.6575], ["In", 0.3513, 0.6644, 0.8922], ["O", 0.5785, 0.2898, 0.7475], ["O", 0.395, 0.9076, 0.7701], ["Be", 0.3492, 0.6826, 0.6896], ["O", 0.8744, 0.2982, 0.8492], ["O", 0.9666, 0.8092, 0.7421], ["In", 0.0377, 0.4373, 0.879], ["O", 0.3489, 0.5082, 0.9164], ["O", 0.2781, 0.617, 0.9603], ["O", 0.9016, 0.7115, 0.8152], ["Be", 0.8738, 0.5659, 0.6757], ["In", 0.3792, 0.9825, 0.6771], ["Be", 0.7583, 0.9796, 0.8979], ["O", 0.8692, 0.7107, 0.9603], ["O", 0.7203, 0.8078, 0.8332], ["O", 0.2782, 0.4567, 0.8151], ["O", 0.806, 0.002, 0.6945], ["Be", 0.8484, 0.4686, 0.9472], ["O", 0.6106, 0.1529, 0.6966], ["Be", 0.1434, 0.6124, 0.9456], ["O", 0.6475, 0.977, 0.802], ["Be", 0.1096, 0.6927, 0.6751], ["O", 0.7639, 0.5868, 0.656], ["Be", 0.2567, 0.1932, 0.8826], ["Be", 0.0224, 0.8373, 0.9513], ["O", 0.4682, 0.8451, 0.6953], ["O", 0.3906, 0.3027, 0.8046], ["O", 0.0356, 0.2476, 0.7068], ["Be", 0.6148, 0.9625, 0.9461], ["O", 0.179, 0.4055, 0.6545], ["O", 0.9877, 0.6964, 0.6924], ["Be", 0.5147, 0.9903, 0.7937], ["Be", 0.1641, 0.6089, 0.7304], ["Be", 0.4867, 0.5005, 0.9259], ["O", 0.5272, 0.3304, 0.6935], ["Be", 0.0083, 0.7013, 0.7511], ["Be", 0.5162, 0.2034, 0.7187], ["O", 0.671, 0.0317, 0.9153], ["O", 0.8957, 0.5691, 0.7674], ["Be", 0.6947, 0.7213, 0.8943], ["O", 0.1181, 0.9678, 0.6993], ["Be", 0.6645, 0.7425, 0.7354], ["Be", 0.2908, 0.9253, 0.7483], ["O", 0.2092, 0.0248, 0.7565], ["O", 0.4346, 0.4405, 0.6545], ["Be", 0.7458, 0.8571, 0.6826]]}, "definitions": "The barrier for holes is the channel's valence edge less the insulator's, and that for electrons is the insulator's conduction edge less the channel's. By our own rule, the glass's valence edge passes over one filled level for every 20 anions, which in oxides usually puts it 0.2 to 0.7 eV under the highest, and with nitrogen can put it further. Its conduction edge passes over up to as many empty levels that are spread over fewer than ten atoms.", "run_times": ["r²SCAN and HSE06 on the channel's crystal (4 atoms): 11 s on 16 vCPUs (Intel Xeon).", "melt, quench and vibrations of the glass with PET-MAD, 6 runs (147 atoms): 3,215 to 3,919 s each on 4 vCPUs (AMD EPYC).", "r²SCAN relaxation of the glass in the DFT code, 6 runs (147 atoms): 202 to 343 s each on 16 vCPUs (Intel Xeon).", "levels of the glass in the DFT code, once with HSE06 and twice with dielectric-dependent PBE0, 6 runs (147 atoms): 255 to 648 s each on 16 vCPUs (Intel Xeon).", "melt and quench of the insulator on the channel with PET-MAD, 10 runs (324 atoms): 905 to 3,066 s each on 16 vCPUs (AMD EPYC, Intel Xeon).", "r²SCAN relaxation of the stack in the DFT code, 10 runs (414 atoms): 380 to 830 s each on 16 vCPUs (Intel Xeon)."]}